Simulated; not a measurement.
{"material": "amorphous SiO₂/largely crystalline HfO₂ with an oxide layer of 75% Ba and 25% Mg", "family": "dipole layers between amorphous silica and largely crystalline hafnia", "design": {"dopant": "Ba", "codopant": "Mg", "share": 25}, "added_cations_1e14_per_cm2": {"Ba": 5.44, "Mg": 1.81}, "method": "Learned potentials made this structure. NEP89 quenched the two films, and PET-MAD relaxed them, and then, with every mass set to 25 u, melted the middle of the stack at 5000 K, held it at 3200 K for 4.5 ps, cooled it to 1400 K in 9 ps and then to 100 K, and relaxed it. r²SCAN at 500 eV (PAW, Γ point, dipole correction) then relaxed it for up to 12 steps, towards 0.12 eV/Å. Atoms tagged 0 stayed where the potentials put them, and those tagged 2 moved as one body. The undoped stacks' and crystalline oxides' values were calculated beforehand in the DFT code, with the same PAW files. A threshold shift is the vacuum step of a blank, which is the same stack with a layer of HfO₂, less this stack's.", "check_against_measurements": "This method missed its check: for six elements, differences between mean shifts were 0.32 V off, where 0.25 was allowed and predicting no change gives 0.44. That supports a large change's direction, and not its size. The other quantities are unchecked. No measured shift was compared for Ba.", "limits": "There is no silicon channel, gate metal or fixed charge, and the layer was put at the interface by hand. The potentials have no explicit long-range electrostatics. PET-MAD's energies favour large dipoles more than r²SCAN's do, so it probably exaggerates differences between layers. The slab's free faces can set its gap. The melt's height is fixed by an assumed volume for each oxide, which the added thickness mostly repeats.", "note": "This is one small glass. Its step scatters from glass to glass by 0.6 to 1.2 V, depending on the layer, so only the mean of many is a prediction. A state's shares are as the DFT code divides it among the atoms, and another division would give other shares.", "zero_of_the_shifts": "The blank only adds HfO₂ to HfO₂, which should shift nothing, yet its vacuum step lies 0.26 ± 0.05 V from that of the stack with no layer, for an unknown cause. So the zero of these shifts is unsure by about that much, and those from the blank were mostly more negative than the measured ones.", "threshold_shift_of_all_cells_V": {"mean": -1.314, "standard_error": 0.082, "cells": 126, "mean_from_the_stack_with_no_layer": -1.048}, "r2SCAN": {"vacuum_step_hafnia_less_silica_eV": -0.881, "slab_gap_eV": 3.959, "highest_filled_state_shares": {"Si": 0.03, "O": 0.95, "Hf": 0.0, "Ba": 0.02, "Mg": 0.0}, "lowest_empty_state_shares": {"Si": 0.05, "O": 0.53, "Hf": 0.14, "Ba": 0.28, "Mg": 0.01}, "threshold_shift_V": -0.72, "largest_force_left_eV_per_angstrom": 0.089, "dopants": {"Ba": {"effective_coordination_number": 5.27, "oxygen_bond_angstrom": 2.707, "share_of_its_oxygens_on_Si": 0.7, "share_of_its_oxygens_on_Hf": 0.52}, "Mg": {"effective_coordination_number": 4.86, "oxygen_bond_angstrom": 2.11, "share_of_its_oxygens_on_Si": 0.45, "share_of_its_oxygens_on_Hf": 0.73}}, "Si_O_Si_bridges": 40, "oxygens_on_one_Si": 16, "O_O_bonds": 0}, "structure_from_the_learned_potentials": {"cell_angstrom": [10.5, 10.5, 29.0], "elements": "Si Si Si Si O Si O O O O O O O O Si O Si O O O O Si Si O Si O Si Si O Si O Si O O Si O O Si Si O Si O O O Si O Si O O O O O O O O Si O O O Si O O O O O O Si O O O Si O O O O Hf Hf Hf O O Hf O Hf O Hf O O Hf O O Hf Hf O O Hf Hf O O Hf Hf O O O O Hf O O Hf O Hf O O Hf O O O O O O O Hf O O O O Hf Hf O O O O O Hf Hf O O O O O O O O Hf Hf Ba Mg O O O Ba Ba O Ba Mg O Ba O O O Ba", "tags": "1011010101001010100110011001000000101001000111001101111100101101010111101222222221111221111221211111112211122121212122121112112122111222121222221111111111111111", "positions_angstrom": [[6.659, 6.605, 16.452], [0.029, 0.477, 6.158], [2.966, 9.906, 11.771], [2.225, 2.011, 10.057], [0.359, 4.674, 5.518], [7.23, 2.89, 10.931], [9.82, 3.483, 7.541], [7.636, 1.418, 11.538], [0.684, 6.24, 7.728], [2.542, 0.863, 11.179], [0.181, 1.954, 5.506], [3.672, 9.9, 7.81], [7.062, 9.271, 11.879], [10.15, 7.222, 5.53], [4.728, 3.694, 9.45], [7.643, 7.976, 5.607], [10.398, 6.038, 9.086], [6.54, 6.491, 7.406], [8.519, 3.264, 5.238], [4.067, 9.514, 10.608], [10.422, 7.408, 10.019], [5.299, 6.483, 8.417], [2.772, 0.63, 7.208], [2.084, 4.571, 12.306], [8.081, 10.334, 11.298], [7.267, 3.893, 7.46], [9.726, 9.904, 8.679], [2.398, 5.705, 16.286], [4.418, 3.445, 7.909], [9.18, 8.419, 6.034], [9.658, 9.838, 5.358], [4.358, 3.107, 6.339], [4.987, 6.878, 5.327], [2.139, 1.494, 8.436], [0.824, 4.183, 11.411], [1.559, 10.446, 6.366], [7.397, 8.055, 16.86], [0.732, 6.16, 6.098], [6.57, 6.749, 5.817], [5.176, 7.967, 9.014], [3.713, 6.039, 5.99], [9.44, 8.628, 7.653], [3.912, 6.239, 7.594], [5.865, 2.743, 10.06], [3.851, 8.904, 9.123], [1.722, 8.798, 11.583], [8.556, 4.02, 8.415], [9.779, 0.637, 7.602], [7.755, 5.364, 16.327], [0.465, 9.566, 14.341], [2.232, 6.563, 5.597], [0.892, 2.675, 10.691], [5.269, 5.287, 9.571], [9.5, 10.202, 12.148], [8.369, 3.262, 9.803], [9.537, 9.429, 13.578], [7.074, 5.351, 5.167], [8.817, 5.601, 8.738], [7.114, 3.968, 12.102], [9.993, 3.36, 5.929], [0.702, 5.034, 9.997], [9.946, 4.427, 12.228], [3.708, 4.437, 5.642], [0.633, 9.799, 9.425], [3.584, 1.677, 6.25], [2.275, 7.058, 15.39], [7.146, 3.866, 5.835], [3.36, 3.203, 10.15], [2.481, 7.998, 9.22], [8.516, 10.102, 9.725], [1.196, 8.447, 10.104], [5.812, 2.971, 5.605], [1.043, 9.559, 16.71], [0.756, 6.719, 23.78], [7.76, 6.719, 23.773], [4.259, 0.1, 22.303], [6.008, 2.765, 23.403], [7.759, 0.102, 22.304], [6.008, 4.235, 22.01], [9.511, 6.764, 21.817], [9.508, 2.764, 23.41], [6.105, 0.514, 18.061], [4.267, 9.988, 18.127], [7.785, 2.891, 19.883], [1.03, 9.544, 18.722], [6.01, 6.763, 21.817], [9.509, 4.236, 22.019], [0.643, 4.312, 18.37], [5.953, 6.028, 17.892], [4.285, 5.9, 20.107], [7.638, 9.514, 18.495], [7.759, 5.35, 22.3], [7.755, 3.912, 23.83], [0.891, 5.513, 20.094], [0.759, 5.352, 22.306], [7.761, 4.393, 18.293], [2.628, 5.983, 17.918], [7.776, 8.107, 19.976], [10.113, 0.268, 16.005], [2.596, 1.994, 19.739], [0.318, 1.912, 15.432], [0.943, 4.929, 16.366], [2.505, 1.516, 21.82], [2.508, 9.488, 22.019], [9.421, 1.735, 19.597], [2.503, 3.386, 18.169], [0.595, 0.343, 20.156], [0.757, 0.102, 22.306], [6.01, 1.512, 21.82], [6.084, 6.938, 19.735], [2.505, 6.766, 21.822], [0.661, 2.829, 19.834], [4.259, 5.351, 22.301], [9.435, 3.234, 17.994], [4.26, 6.717, 23.776], [5.795, 6.863, 15.129], [9.508, 9.487, 22.014], [4.259, 3.91, 23.828], [6.04, 3.369, 18.102], [6.009, 9.484, 22.013], [5.985, 1.894, 19.638], [7.799, 0.315, 20.127], [9.584, 5.78, 18.265], [0.758, 1.47, 23.781], [4.287, 0.464, 20.108], [9.53, 7.09, 19.738], [2.508, 2.764, 23.406], [0.814, 8.025, 20.085], [7.757, 9.161, 23.831], [0.755, 9.162, 23.831], [9.193, 0.528, 17.852], [7.67, 5.572, 20.046], [2.468, 6.852, 19.734], [2.507, 8.015, 23.407], [4.259, 9.159, 23.83], [0.759, 3.912, 23.833], [2.49, 0.667, 18.228], [7.759, 1.47, 23.78], [5.623, 8.626, 18.831], [4.258, 1.468, 23.775], [2.509, 4.237, 22.017], [9.508, 1.515, 21.823], [6.009, 8.013, 23.403], [9.508, 8.014, 23.403], [9.921, 7.078, 15.931], [2.376, 9.089, 15.116], [9.629, 8.613, 18.355], [3.43, 9.732, 13.295], [4.311, 3.023, 19.955], [8.18, 6.475, 11.708], [8.938, 3.015, 13.892], [9.018, 7.91, 13.591], [3.821, 5.811, 13.4], [4.312, 4.428, 18.413], [8.612, 10.363, 14.667], [2.794, 2.199, 15.857], [3.963, 9.911, 16.174], [3.535, 4.699, 15.748], [2.88, 8.602, 18.821], [6.006, 9.355, 14.386]]}, "structure_after_r2SCAN": {"cell_angstrom": [10.5, 10.5, 29.0], "elements": "Si Si Si Si O Si O O O O O O O O Si O Si O O O O Si Si O Si O Si Si O Si O Si O O Si O O Si Si O Si O O O Si O Si O O O O O O O O Si O O O Si O O O O O O Si O O O Si O O O O Hf Hf Hf O O Hf O Hf O Hf O O Hf O O Hf Hf O O Hf Hf O O Hf Hf O O O O Hf O O Hf O Hf O O Hf O O O O O O O Hf O O O O Hf Hf O O O O O Hf Hf O O O O O O O O Hf Hf Ba Mg O O O Ba Ba O Ba Mg O Ba O O O Ba", "tags": "1011010101001010100110011001000000101001000111001101111100101101010111101222222221111221111221211111112211122121212122121112112122111222121222221111111111111111", "positions_angstrom": [[7.021, 6.204, 15.867], [0.029, 0.477, 6.158], [2.969, 9.987, 11.703], [2.196, 2.062, 10.027], [0.359, 4.674, 5.518], [7.19, 2.786, 10.917], [9.82, 3.483, 7.541], [7.637, 1.324, 11.473], [0.684, 6.24, 7.728], [2.536, 0.956, 11.17], [0.181, 1.954, 5.506], [3.672, 9.9, 7.81], [6.952, 9.193, 11.641], [10.15, 7.222, 5.53], [4.734, 3.675, 9.434], [7.643, 7.976, 5.607], [10.401, 6.059, 9.094], [6.54, 6.491, 7.406], [8.519, 3.264, 5.238], [4.065, 9.612, 10.541], [10.424, 7.441, 9.997], [5.299, 6.483, 8.417], [2.772, 0.63, 7.208], [2.077, 4.447, 12.315], [8.011, 10.24, 11.132], [7.267, 3.893, 7.46], [9.726, 9.904, 8.679], [2.705, 5.328, 15.726], [4.418, 3.445, 7.909], [9.18, 8.419, 6.034], [9.658, 9.838, 5.358], [4.358, 3.107, 6.339], [4.987, 6.878, 5.327], [2.139, 1.494, 8.436], [0.788, 4.167, 11.429], [1.559, 10.446, 6.366], [7.724, 7.646, 16.308], [0.732, 6.16, 6.098], [6.57, 6.749, 5.817], [5.161, 7.954, 9.032], [3.713, 6.039, 5.99], [9.44, 8.628, 7.653], [3.912, 6.239, 7.594], [5.835, 2.669, 10.019], [3.847, 8.911, 9.11], [1.766, 8.852, 11.537], [8.556, 4.02, 8.415], [9.779, 0.637, 7.602], [8.118, 4.965, 15.7], [0.447, 9.09, 13.959], [2.232, 6.563, 5.597], [0.839, 2.701, 10.614], [5.296, 5.268, 9.574], [9.47, 9.955, 11.854], [8.316, 3.306, 9.829], [9.491, 9.16, 13.261], [7.074, 5.351, 5.167], [8.817, 5.601, 8.738], [6.947, 3.812, 12.122], [9.993, 3.36, 5.929], [0.686, 5.075, 10.042], [9.904, 4.404, 12.238], [3.708, 4.437, 5.642], [0.627, 9.826, 9.426], [3.584, 1.677, 6.25], [2.658, 6.676, 14.827], [7.146, 3.866, 5.835], [3.348, 3.256, 10.144], [2.48, 8.006, 9.205], [8.411, 10.134, 9.557], [1.198, 8.469, 10.089], [5.812, 2.971, 5.605], [1.45, 9.336, 16.168], [1.113, 6.424, 23.201], [8.116, 6.424, 23.194], [4.616, -0.195, 21.723], [6.365, 2.47, 22.824], [8.116, -0.193, 21.725], [6.365, 3.94, 21.431], [9.868, 6.468, 21.238], [9.865, 2.469, 22.83], [6.483, 0.148, 17.482], [4.632, 9.642, 17.661], [8.16, 2.593, 19.322], [1.392, 9.234, 18.179], [6.367, 6.468, 21.238], [9.866, 3.94, 21.44], [1.03, 4.007, 17.787], [6.309, 5.628, 17.298], [4.622, 5.608, 19.506], [8.004, 9.164, 17.949], [8.116, 5.055, 21.721], [8.111, 3.617, 23.251], [1.2, 5.206, 19.544], [1.116, 5.057, 21.726], [8.162, 4.04, 17.749], [2.659, 5.688, 17.354], [8.147, 7.761, 19.392], [10.388, -0.079, 15.532], [2.994, 1.721, 19.164], [0.562, 1.562, 14.938], [1.301, 4.465, 15.691], [2.862, 1.22, 21.241], [2.864, 9.193, 21.44], [9.809, 1.432, 19.053], [2.865, 3.063, 17.576], [0.938, 0.037, 19.591], [1.114, -0.193, 21.727], [6.367, 1.217, 21.241], [6.436, 6.569, 19.154], [2.862, 6.471, 21.243], [1.04, 2.539, 19.255], [4.616, 5.056, 21.722], [9.812, 2.894, 17.394], [4.617, 6.422, 23.196], [6.142, 6.421, 14.541], [9.864, 9.192, 21.435], [4.616, 3.615, 23.249], [6.504, 2.955, 17.415], [6.366, 9.189, 21.434], [6.39, 1.554, 19.038], [8.139, 0.003, 19.561], [9.941, 5.444, 17.652], [1.115, 1.174, 23.202], [4.672, 0.176, 19.56], [9.903, 6.755, 19.143], [2.865, 2.469, 22.827], [1.152, 7.723, 19.526], [8.114, 8.866, 23.251], [1.112, 8.867, 23.252], [9.55, 0.205, 17.373], [8.04, 5.247, 19.47], [2.797, 6.525, 19.175], [2.864, 7.719, 22.828], [4.616, 8.864, 23.25], [1.116, 3.617, 23.254], [2.867, 0.358, 17.711], [8.116, 1.174, 23.2], [5.989, 8.273, 18.303], [4.615, 1.173, 23.196], [2.866, 3.942, 21.438], [9.865, 1.22, 21.244], [6.366, 7.718, 22.824], [9.864, 7.718, 22.824], [10.292, 6.685, 15.292], [2.718, 8.717, 14.745], [10.003, 8.27, 17.734], [3.455, 9.893, 13.214], [4.739, 2.725, 19.267], [8.043, 6.19, 11.56], [9.016, 2.938, 14.025], [8.842, 7.699, 13.307], [4.356, 5.131, 12.961], [4.743, 4.011, 17.563], [8.712, 10.181, 14.358], [3.014, 1.764, 15.242], [4.312, 9.467, 15.751], [3.988, 4.366, 15.45], [3.234, 8.272, 18.3], [6.253, 9.032, 14.131]]}, "run_times": ["melt and quench of 2 cells with the learned potential PET-MAD, 64 runs (160 atoms): 1,938 to 5,224 s each on 4 vCPUs (AMD EPYC, Intel Xeon).", "r²SCAN relaxation, 127 runs (160 atoms): 118 to 1,087 s each on 16 vCPUs (AMD EPYC, Intel Xeon).", "HSE06 single point, 4 runs (160 atoms): 480 to 941 s each on 16 vCPUs (AMD EPYC, Intel Xeon)."]}